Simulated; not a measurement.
{"material": "amorphous SiO₂/largely crystalline HfO₂ with an oxide layer of 75% B and 25% P", "family": "dipole layers between amorphous silica and largely crystalline hafnia", "design": {"dopant": "P", "codopant": "B", "share": 75}, "added_cations_1e14_per_cm2": {"B": 5.44, "P": 1.81}, "method": "Learned potentials made this structure. NEP89 quenched the two films, and PET-MAD relaxed them, and then, with every mass set to 25 u, melted the middle of the stack at 5000 K, held it at 3200 K for 4.5 ps, cooled it to 1400 K in 9 ps and then to 100 K, and relaxed it. r²SCAN at 500 eV (PAW, Γ point, dipole correction) then relaxed it for up to 12 steps, towards 0.12 eV/Å. Atoms tagged 0 stayed where the potentials put them, and those tagged 2 moved as one body. The undoped stacks' and crystalline oxides' values were calculated beforehand in the DFT code, with the same PAW files. A threshold shift is the vacuum step of a blank, which is the same stack with a layer of HfO₂, less this stack's. In trials with P alone, no chain of bonds joined the silica to the hafnia in 3 of 16 cells. The shift of such a cell is that of two separate faces with the oxide between them, and not of a bonded gate stack.", "check_against_measurements": "This method missed its check: for six elements, differences between mean shifts were 0.32 V off, where 0.25 was allowed and predicting no change gives 0.44. That supports a large change's direction, and not its size. The other quantities are unchecked. No measured shift was compared for B. No measured shift was compared for P.", "limits": "There is no silicon channel, gate metal or fixed charge, and the layer was put at the interface by hand. The potentials have no explicit long-range electrostatics. PET-MAD's energies favour large dipoles more than r²SCAN's do, so it probably exaggerates differences between layers. The slab's free faces can set its gap. The melt's height is fixed by an assumed volume for each oxide, which the added thickness mostly repeats.", "note": "This is one small glass. Its step scatters from glass to glass by 0.6 to 1.2 V, depending on the layer, so only the mean of many is a prediction. A state's shares are as the DFT code divides it among the atoms, and another division would give other shares.", "zero_of_the_shifts": "The blank only adds HfO₂ to HfO₂, which should shift nothing, yet its vacuum step lies 0.26 ± 0.05 V from that of the stack with no layer, for an unknown cause. So the zero of these shifts is unsure by about that much, and those from the blank were mostly more negative than the measured ones.", "threshold_shift_of_all_cells_V": {"mean": -0.31, "standard_error": 0.099, "cells": 124, "mean_from_the_stack_with_no_layer": -0.061}, "r2SCAN": {"vacuum_step_hafnia_less_silica_eV": -1.717, "slab_gap_eV": 3.921, "highest_filled_state_shares": {"O": 0.94, "Si": 0.0, "Hf": 0.03, "B": 0.03, "P": 0.0}, "lowest_empty_state_shares": {"O": 0.39, "Si": 0.0, "Hf": 0.61, "B": 0.0, "P": 0.0}, "threshold_shift_V": 0.921, "largest_force_left_eV_per_angstrom": 0.102, "dopants": {"B": {"effective_coordination_number": 2.78, "oxygen_bond_angstrom": 1.353, "share_of_its_oxygens_on_Si": 0.13, "share_of_its_oxygens_on_Hf": 0.47}, "P": {"effective_coordination_number": 3.97, "oxygen_bond_angstrom": 1.535, "share_of_its_oxygens_on_Si": 0.0, "share_of_its_oxygens_on_Hf": 0.5}}, "Si_O_Si_bridges": 47, "oxygens_on_one_Si": 2, "O_O_bonds": 0}, "structure_from_the_learned_potentials": {"cell_angstrom": [10.5, 10.5, 29.0], "elements": "O Si O O Si O O O Si O O O Si Si O O Si O O Si Si Si O O O O O O O Si Si O O Si O Si Si O Si O O O O O O O Si O O Si O Si O Si O Si O O O Si O O O Si O O Si Si O O O O O O Hf O O Hf O Hf O Hf O O Hf O O O O O O Hf O O Hf Hf O O Hf O Hf O O O O O O Hf Hf Hf O Hf O Hf Hf O Hf O O O O Hf O O O Hf Hf O O Hf O O O Hf O O Hf O O O Hf O O O O O B O B B O P O B P O O O O O B O O B O O", "tags": "1110100111100111100000000110110111001101000010001111101001101001000010112221222212112121221121211111221121111122211211221122122112221211122212211111111111111111111111", "positions_angstrom": [[0.684, 8.523, 12.353], [9.844, 9.405, 12.084], [5.941, 6.124, 9.109], [5.727, 4.44, 7.318], [4.083, 8.275, 12.94], [9.86, 3.636, 5.918], [4.069, 10.345, 7.657], [7.384, 7.799, 10.315], [0.742, 1.551, 11.838], [6.886, 3.899, 9.712], [5.54, 7.857, 12.325], [3.89, 1.062, 5.315], [5.192, 7.603, 6.103], [6.124, 1.098, 10.813], [0.921, 4.682, 9.94], [3.246, 5.758, 9.152], [1.633, 5.98, 9.246], [2.062, 2.992, 5.667], [9.553, 6.292, 6.076], [6.739, 4.906, 8.476], [4.602, 10.347, 6.112], [10.162, 10.208, 6.544], [0.714, 2.523, 7.855], [4.682, 3.587, 5.23], [3.867, 2.398, 7.573], [8.759, 8.676, 13.047], [2.249, 1.246, 12.297], [0.279, 1.008, 5.747], [8.95, 2.348, 9.162], [8.457, 8.61, 9.403], [3.622, 2.554, 5.954], [1.483, 7.218, 10.286], [4.896, 1.461, 11.821], [5.982, 8.41, 10.866], [6.201, 0.14, 6.279], [4.479, 6.776, 8.946], [1.423, 7.166, 11.913], [0.628, 1.398, 10.236], [4.22, 1.172, 8.599], [3.302, 0.789, 9.913], [7.399, 4.626, 5.342], [4.439, 8.884, 5.405], [8.222, 4.952, 7.789], [5.248, 6.187, 5.308], [5.687, 1.425, 9.264], [1.017, 6.368, 7.784], [5.783, 4.693, 5.726], [9.318, 7.638, 8.412], [0.578, 5.787, 12.257], [0.163, 4.462, 11.387], [3.657, 9.645, 12.176], [3.52, 0.634, 11.541], [10.2, 0.459, 12.454], [8.778, 4.847, 6.243], [6.306, 10.0, 10.938], [7.301, 9.563, 6.782], [8.658, 9.953, 6.003], [0.546, 3.118, 12.208], [2.884, 7.192, 12.637], [10.303, 7.266, 7.168], [7.45, 1.933, 11.235], [10.142, 0.188, 8.098], [4.367, 7.405, 7.473], [8.133, 3.112, 10.334], [7.586, 9.566, 8.385], [0.325, 8.695, 6.514], [10.347, 1.604, 8.866], [0.586, 2.57, 6.239], [9.071, 4.207, 11.099], [6.732, 8.081, 6.38], [9.392, 9.358, 10.513], [4.662, 8.045, 9.956], [8.737, 9.481, 21.755], [5.238, 6.758, 21.954], [1.738, 8.232, 23.34], [6.95, 0.183, 20.151], [3.479, 1.837, 23.764], [10.484, 0.396, 22.234], [5.231, 4.229, 21.758], [10.484, 5.645, 22.241], [6.876, 5.513, 20.074], [5.24, 8.232, 23.345], [4.805, 2.309, 19.102], [5.602, 7.768, 16.554], [6.985, 0.394, 22.241], [7.177, 8.422, 19.068], [6.983, 1.834, 23.769], [7.174, 3.033, 19.616], [10.488, 9.528, 23.707], [1.735, 6.758, 21.952], [8.616, 6.237, 18.444], [8.704, 4.422, 19.475], [1.734, 1.508, 21.948], [10.162, 0.098, 16.319], [8.732, 2.981, 23.345], [1.607, 9.42, 19.651], [3.494, 10.354, 20.015], [5.312, 0.031, 18.019], [6.818, 1.492, 18.38], [7.034, 5.59, 16.289], [1.732, 2.98, 23.341], [6.991, 9.528, 23.717], [1.792, 0.037, 17.936], [10.211, 2.99, 19.355], [3.487, 7.088, 23.764], [4.018, 2.186, 16.348], [1.676, 5.319, 18.235], [5.367, 4.092, 19.711], [0.145, 1.374, 17.899], [3.441, 6.283, 18.32], [10.484, 1.833, 23.765], [3.485, 5.645, 22.239], [8.736, 6.758, 21.953], [3.528, 1.188, 18.008], [1.454, 3.996, 19.666], [8.734, 1.511, 21.952], [0.074, 6.878, 18.218], [10.385, 8.189, 19.884], [3.49, 9.53, 23.716], [10.489, 7.086, 23.768], [2.061, 2.427, 18.609], [8.839, 9.512, 19.523], [5.243, 9.479, 21.759], [5.235, 1.507, 21.955], [3.478, 5.07, 20.074], [8.738, 8.232, 23.342], [6.984, 5.644, 22.242], [10.459, 5.454, 20.099], [4.823, 7.519, 19.154], [3.484, 0.394, 22.238], [6.975, 4.276, 23.719], [1.741, 9.479, 21.754], [0.122, 2.861, 16.458], [5.232, 2.982, 23.344], [8.67, 0.728, 18.317], [0.066, 0.267, 20.001], [5.384, 9.363, 19.641], [8.726, 4.231, 21.761], [6.989, 7.084, 23.77], [1.732, 4.229, 21.758], [6.636, 6.72, 18.063], [10.477, 4.276, 23.715], [3.48, 4.279, 23.716], [8.567, 3.735, 17.452], [5.168, 5.179, 18.03], [5.256, 6.324, 14.668], [9.627, 9.383, 16.405], [9.15, 4.231, 14.938], [8.91, 7.988, 14.24], [2.023, 7.053, 16.086], [3.138, 6.465, 16.228], [6.176, 5.172, 15.116], [4.333, 8.452, 14.555], [5.22, 2.757, 16.1], [9.67, 4.063, 16.426], [0.921, 7.619, 16.204], [2.102, 7.768, 18.684], [8.994, 8.665, 15.396], [9.581, 8.738, 17.663], [5.268, 3.937, 15.278], [8.489, 5.338, 14.401], [6.372, 2.304, 16.623], [10.28, 5.404, 16.715], [5.059, 7.569, 15.347], [7.19, 4.975, 13.945], [8.958, 6.587, 14.234]]}, "structure_after_r2SCAN": {"cell_angstrom": [10.5, 10.5, 29.0], "elements": "O Si O O Si O O O Si O O O Si Si O O Si O O Si Si Si O O O O O O O Si Si O O Si O Si Si O Si O O O O O O O Si O O Si O Si O Si O Si O O O Si O O O Si O O Si Si O O O O O O Hf O O Hf O Hf O Hf O O Hf O O O O O O Hf O O Hf Hf O O Hf O Hf O O O O O O Hf Hf Hf O Hf O Hf Hf O Hf O O O O Hf O O O Hf Hf O O Hf O O O Hf O O Hf O O O Hf O O O O O B O B B O P O B P O O O O O B O O B O O", "tags": "1110100111100111100000000110110111001101000010001111101001101001000010112221222212112121221121211111221121111122211211221122122112221211122212211111111111111111111111", "positions_angstrom": [[0.499, 8.544, 12.387], [9.733, 9.506, 12.067], [5.935, 6.114, 9.117], [5.727, 4.44, 7.318], [3.886, 8.399, 12.76], [9.86, 3.636, 5.918], [4.069, 10.345, 7.657], [7.378, 7.8, 10.339], [0.706, 1.624, 11.849], [6.848, 3.864, 9.682], [5.406, 7.949, 12.327], [3.89, 1.062, 5.315], [5.192, 7.603, 6.103], [6.11, 1.091, 10.823], [0.897, 4.717, 9.961], [3.211, 5.819, 9.212], [1.595, 6.02, 9.262], [2.062, 2.992, 5.667], [9.553, 6.292, 6.076], [6.739, 4.906, 8.476], [4.602, 10.347, 6.112], [10.162, 10.208, 6.544], [0.714, 2.523, 7.855], [4.682, 3.587, 5.23], [3.867, 2.398, 7.573], [8.53, 8.933, 12.966], [2.229, 1.362, 12.295], [0.279, 1.008, 5.747], [8.936, 2.336, 9.147], [8.446, 8.61, 9.4], [3.622, 2.554, 5.954], [1.322, 7.279, 10.246], [4.86, 1.462, 11.8], [5.968, 8.428, 10.871], [6.201, 0.14, 6.279], [4.479, 6.776, 8.946], [1.254, 7.227, 11.868], [0.607, 1.439, 10.251], [4.22, 1.172, 8.599], [3.222, 0.94, 9.858], [7.399, 4.626, 5.342], [4.439, 8.884, 5.405], [8.222, 4.952, 7.789], [5.248, 6.187, 5.308], [5.683, 1.382, 9.268], [1.017, 6.368, 7.784], [5.783, 4.693, 5.726], [9.318, 7.638, 8.412], [0.42, 5.855, 12.239], [0.083, 4.51, 11.377], [3.48, 9.68, 11.871], [3.444, 0.734, 11.464], [10.169, 0.53, 12.458], [8.778, 4.847, 6.243], [6.321, 10.005, 10.958], [7.301, 9.563, 6.782], [8.658, 9.953, 6.003], [0.478, 3.184, 12.216], [2.746, 7.255, 12.502], [10.303, 7.266, 7.168], [7.433, 1.932, 11.232], [10.142, 0.188, 8.098], [4.367, 7.405, 7.473], [8.102, 3.096, 10.307], [7.586, 9.566, 8.385], [0.325, 8.695, 6.514], [10.347, 1.604, 8.866], [0.586, 2.57, 6.239], [9.009, 4.227, 11.052], [6.732, 8.081, 6.38], [9.354, 9.423, 10.483], [4.685, 8.065, 9.921], [7.808, 9.842, 21.57], [4.309, 7.119, 21.769], [0.81, 8.593, 23.155], [6.022, 0.556, 19.965], [2.551, 2.197, 23.578], [9.556, 0.757, 22.048], [4.302, 4.59, 21.572], [9.556, 6.006, 22.056], [5.947, 5.854, 19.898], [4.311, 8.592, 23.159], [3.902, 2.666, 18.878], [4.98, 8.14, 16.418], [6.057, 0.755, 22.056], [6.266, 8.745, 18.984], [6.055, 2.195, 23.584], [6.25, 3.401, 19.397], [9.559, 9.888, 23.522], [0.807, 7.118, 21.767], [7.724, 6.56, 18.296], [7.813, 4.737, 19.293], [0.806, 1.869, 21.763], [9.19, 0.444, 16.121], [7.803, 3.342, 23.16], [0.673, 9.789, 19.47], [2.565, 10.718, 19.826], [4.396, 0.37, 17.835], [5.9, 1.841, 18.18], [6.162, 5.77, 16.208], [0.803, 3.341, 23.156], [6.062, 9.888, 23.532], [0.854, 0.387, 17.74], [9.327, 3.345, 19.193], [2.558, 7.449, 23.578], [3.124, 2.472, 16.129], [0.794, 5.658, 18.01], [4.439, 4.443, 19.526], [-0.786, 1.716, 17.699], [2.524, 6.661, 18.144], [9.555, 2.194, 23.58], [2.557, 6.006, 22.054], [7.808, 7.119, 21.768], [2.614, 1.526, 17.809], [0.572, 4.36, 19.471], [7.806, 1.872, 21.766], [-0.836, 7.228, 18.054], [9.455, 8.55, 19.73], [2.561, 9.891, 23.53], [9.56, 7.446, 23.583], [1.179, 2.774, 18.457], [7.91, 9.866, 19.358], [4.314, 9.839, 21.574], [4.307, 1.868, 21.77], [2.554, 5.445, 19.905], [7.81, 8.592, 23.156], [6.056, 6.004, 22.057], [9.568, 5.809, 19.907], [3.899, 7.899, 18.949], [2.556, 0.755, 22.053], [6.046, 4.637, 23.533], [0.813, 9.84, 21.569], [-0.673, 3.226, 16.289], [4.303, 3.343, 23.158], [7.754, 1.081, 18.144], [-0.858, 0.629, 19.828], [4.469, 9.723, 19.463], [7.797, 4.591, 21.575], [6.061, 7.445, 23.584], [0.803, 4.59, 21.573], [5.766, 7.04, 17.941], [9.549, 4.637, 23.529], [2.552, 4.64, 23.53], [7.74, 4.011, 17.273], [4.228, 5.541, 17.856], [4.426, 6.612, 14.635], [8.685, 9.716, 16.237], [8.319, 4.524, 14.765], [8.256, 8.252, 14.123], [1.157, 7.619, 15.94], [2.326, 7.154, 16.094], [5.334, 5.425, 14.998], [3.963, 8.842, 14.334], [4.329, 3.033, 15.87], [8.831, 4.392, 16.252], [-0.014, 8.025, 16.026], [1.154, 8.112, 18.539], [8.056, 8.909, 15.286], [8.675, 9.108, 17.52], [4.391, 4.207, 15.048], [7.653, 5.63, 14.236], [5.485, 2.597, 16.402], [9.374, 5.76, 16.548], [4.457, 7.92, 15.216], [6.342, 5.283, 13.817], [8.136, 6.864, 14.061]]}, "run_times": ["melt and quench of 2 cells with the learned potential PET-MAD, 64 runs (166 atoms): 1,981 to 5,864 s each on 4 vCPUs (AMD EPYC, Intel Xeon).", "r²SCAN relaxation, 127 runs (166 atoms): 99 to 917 s each on 16 vCPUs (AMD EPYC, Intel Xeon).", "HSE06 single point, 4 runs (166 atoms): 399 to 1,049 s each on 16 vCPUs (AMD EPYC, Intel Xeon)."]}